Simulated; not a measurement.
{"formula": "IrAsS", "space_group": "Pca2_1", "property": "lattice thermal conductivity", "of": {"temperature_K": 600}, "method": {"name": "the phonons' Boltzmann equation with three-phonon, four-phonon and isotope scattering, and wave-like tunnelling between branches, on forces from r²SCAN", "program": "The DFT code, phono3py 4.13 and FourPhonon 1.3, with our own scripts for the force constants", "known_error": "In our test of r²SCAN near 300 K on 44 crystals that are bonded in three dimensions, it lay typically 13% above single crystals' measured values and 50% above polycrystals', and one in ten was off by a factor of 2."}, "notes": ["The conductivity is a mean over directions, for the perfect lattice as it is at 0 K, whether or not that survives to this temperature.", "The force constants were fitted to the forces in 118 randomly displaced supercells, with Born charges found by perturbation theory with r²SCAN.", "The strongest bonds set the cubic forces' share, which says little of a loosely held atom.", "The carriers' medians are weighted by the heat that each mode carries, and that of the free path needn't be the product of the other two. These medians follow whichever modes still carry the heat, so more scattering can raise them.", "Branches are counted from the lowest at each wavevector.", "The phonons' mesh has 729 wavevectors, and a listed mode's share of the heat is that of all its equivalent wavevectors together. The modes nearest Γ also stand for the longer waves that the mesh misses, so their shares, and those of the lowest frequencies, depend on the mesh.", "The grains' walls are taken to scatter every phonon. The values by axis within one grain include tunnelling.", "The crystal is taken as perfectly ordered, and any mixing of its elements on one kind of site, as in a solid solution, would usually lower the conductivity, and greatly if their masses differ widely.", "Wavevectors q are in the reciprocal axes of the conventional cell.", "The values leave out spin–orbit coupling.", "The remaining notes are on the crystal's structure and ground state.", "The gap in r²SCAN is typically 20 to 30% too narrow, by our tests."], "values": {"conductivity_W_per_m_K": 16, "conductivity_by_axis_W_per_m_K": {"a": 16, "b": 15, "c": 17}, "isotopically_pure_conductivity_W_per_m_K": 16, "conductivity_in_100_nm_grains_W_per_m_K": 8.8, "conductivity_by_axis_within_one_100_nm_grain_W_per_m_K": {"a": 8.9, "b": 8.2, "c": 9.3}, "frequency_below_which_heat_is_carried_in_100_nm_grains_cm-1": {"50%": 95, "90%": 153}, "percent_of_heat_by_the_lowest_three_branches_in_100_nm_grains": 76, "lattice_thermal_diffusivity_mm2_per_s": 6.6, "isochoric_heat_capacity_MJ_per_m3_K": 2.45, "heat_carriers": {"median_free_path_nm": 89, "median_speed_km_per_s": 3.1, "median_lifetime_ps": 27, "percent_of_heat_capacity_that_carries_half_the_heat": 1.8}, "frequency_below_which_heat_is_carried_cm-1": {"50%": 81, "90%": 129}, "percent_of_heat_by_frequency_cm-1": {"0 to 40": 12, "40 to 60": 16, "60 to 80": 19, "80 to 100": 27, "100 to 120": 13, "120 to 140": 5, "140 to 160": 3, "over 160": 5}, "percent_of_heat_by_branch": {"1": 33, "2": 26, "3": 26, "4": 5, "5": 2, "6": 1, "7 to 36": 8}, "modes_that_carry_the_most_heat": [{"branch": 3, "at": "q = (1/9, 1/9, 1/9)", "equivalent_wavevectors": 8, "frequency_cm-1": 60, "speed_km_per_s": 5.2, "lifetime_ps": 36, "percent_of_heat": 2.0}, {"branch": 3, "at": "q = (0, 0, 1/9)", "equivalent_wavevectors": 2, "frequency_cm-1": 40, "speed_km_per_s": 6.1, "lifetime_ps": 67, "percent_of_heat": 1.6}, {"branch": 3, "at": "q = (1/9, 0, 0)", "equivalent_wavevectors": 2, "frequency_cm-1": 40, "speed_km_per_s": 6.1, "lifetime_ps": 64, "percent_of_heat": 1.6}, {"branch": 3, "at": "q = (0, 1/9, 0)", "equivalent_wavevectors": 2, "frequency_cm-1": 40, "speed_km_per_s": 6.1, "lifetime_ps": 64, "percent_of_heat": 1.6}, {"branch": 3, "at": "q = (1/9, 1/9, 0)", "equivalent_wavevectors": 4, "frequency_cm-1": 51, "speed_km_per_s": 5.4, "lifetime_ps": 39, "percent_of_heat": 1.3}, {"branch": 3, "at": "q = (1/9, 0, 1/9)", "equivalent_wavevectors": 4, "frequency_cm-1": 51, "speed_km_per_s": 5.4, "lifetime_ps": 39, "percent_of_heat": 1.3}, {"branch": 3, "at": "q = (0, 1/9, 1/9)", "equivalent_wavevectors": 4, "frequency_cm-1": 51, "speed_km_per_s": 5.4, "lifetime_ps": 39, "percent_of_heat": 1.3}, {"branch": 1, "at": "q = (1/9, 1/9, 1/9)", "equivalent_wavevectors": 8, "frequency_cm-1": 41, "speed_km_per_s": 3.7, "lifetime_ps": 46, "percent_of_heat": 1.3}], "heat_capacity_weighted_anharmonic_linewidth_percent_of_frequency": 0.5, "cubic_forces_at_classical_thermal_displacements_percent_of_harmonic": 14, "four_phonon_percent_of_heat_carrying_phonons_scattering": 4, "tunnelling_percent_of_conductivity": 0}, "structure": {"cell": {"a": 5.811, "b": 5.815, "c": 5.807}, "sites": [["Ir", "4a", 0.0015, 0.2459, 0], ["As", "4a", 0.1167, 0.6336, 0.1162], ["S", "4a", 0.1129, 0.1355, 0.3871]], "relaxed_in": "r²SCAN", "starting_structure": "a calculated one from the Open Quantum Materials Database"}, "ground_state": {"method": "r²SCAN", "program": "dft", "energy_above_hull_meV_per_atom": 0, "magnetic_order": "none"}, "notes_on_the_results": {"notes": ["The conductivity would be 5% higher without four-phonon scattering, and unchanged in the relaxation-time approximation.", "Our own correction for the longest sound waves, which phono3py's mesh samples poorly, gives 8% of the conductivity.", "By the fitted force constants, the lowest optical mode at Γ is 129 cm⁻¹, with 82% of its kinetic energy on Ir and 14% on As; and the lowest mode of the waves that double the cell, at q = (0, 1/2, 0), is 83 cm⁻¹, moving the atoms mostly along c, with 64% of its kinetic energy on Ir and 31% on As. A mode can be low because its atoms are heavy, so these shares needn't show which atom is held most loosely.", "A separate calculation of its harmonic spectrum, by frozen waves, found no imaginary mode at its own wavevectors."]}, "run_times": {"this_property": ["Drawing of randomly displaced supercells: 2 s on 4 vCPUs (AMD EPYC).", "r²SCAN single point, 82 runs: from 7 s (48 atoms, 2×2×2 k-mesh) to 27 s (60 atoms, 16 k-points) on 16 vCPUs (AMD EPYC), summing to 20 min.", "r²SCAN single point, 40 runs: from 19 s (36 atoms, 2×2×2 k-mesh) to 33 s (60 atoms, 4 k-points) on 4 vCPUs (AMD EPYC), summing to 17 min.", "r²SCAN DFPT permittivity and Born charges with their ground state (12 atoms, 96 k-points, further k-points of its own for the field's response): 28 s on 16 vCPUs (AMD EPYC).", "phono3py and FourPhonon, phonon Boltzmann transport with three-phonon scattering and randomly sampled four-phonon processes, after a fit of force constants to given forces (12 atoms, 729 three-phonon q-points): 5.4 min on 16 vCPUs (AMD EPYC).", "Together these used 8.0 vCPU-hours."]}}